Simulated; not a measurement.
{"formula": "YMgGa", "space_group": "P-62m", "property": "Seebeck coefficient against doping and temperature", "of": {"carriers": "holes"}, "method": {"name": "Boltzmann equation at a constant relaxation time, on HSE06's bands with spin–orbit coupling, as our own script fitted them to its levels and r²SCAN's", "program": "The DFT code and BoltzTraP2 26.3.1", "known_error": "In our tests on five undoped semimetals at 300 K, it had the wrong sign in two, and missed the measured coefficients by 8 to 79 μV/K, while it gave another, Fe₂VAl, a false gap of about 1 eV. In later tests with the DFT code on ScAs and WSi₂, whose bands overlap by over 1 eV, it had the right signs, and missed their small coefficients by up to 7 μV/K. Our only test on a doped crystal whose bands overlap by over 0.1 eV in r²SCAN was Cu₃SbSe₄, which is really a semiconductor, and there it missed measured coefficients by up to 370 μV/K."}, "notes": ["BoltzTraP2 interpolated the bands from 629 k-points that symmetry leaves distinct, and misses further points near the edges by about 1 meV.", "Each mass is that of one parabolic band with as many holes and the same conductivity or Seebeck coefficient. Those are of the holes alone, and count the undoped crystal's own among them.", "The values without an axis are for grains of all orientations side by side.", "While one sign of carrier conducts, the coefficient depends on how the relaxation time changes with energy, and not on its length. The second set of values has scattering in proportion to the density of states, which in doped crystals missed measurements by more, nearly always falling short, and sometimes had the wrong sign. Among undoped semimetals it had the measured sign in CoSi, NbP, NbAs, TaAs and ScAs, but on r²SCAN's bands not in Fe₂VAl.", "Doping only moves the Fermi level in the static crystal's bands, which is crude at 10²¹ per cm³. Phonon drag and polarons are left out, and whether the crystal can be so doped or so heated isn't calculated."], "caution": "Some of these results are doubtful; see the notes after them.", "values": {"net_doping_per_cm3": [1e+18, 1e+19, 1e+20, 1e+21], "seebeck_coefficient_microvolt_per_K": {"300 K": [-11, -11, -10, 22], "600 K": [-22, -22, -20, 39], "900 K": [-27, -27, -22, 45]}, "seebeck_coefficient_with_scattering_by_density_of_states_microvolt_per_K": {"300 K": [8, 8, 9, -22], "600 K": [14, 13, 10, -31], "900 K": [13, 12, 8, -31]}, "seebeck_coefficient_by_axis_microvolt_per_K": {"a": {"300 K": [4, 5, 7, 7], "600 K": [1, 1, 5, 21], "900 K": [-12, -11, -4, 36]}, "c": {"300 K": [-20, -20, -20, 35], "600 K": [-37, -37, -37, 55], "900 K": [-38, -38, -35, 52]}}, "conductivity_over_relaxation_time_1e18_per_ohm_m_s": {"300 K": [52, 52, 50, 55], "600 K": [53, 52, 51, 55], "900 K": [55, 54, 53, 57]}, "conductivity_over_relaxation_time_by_axis_1e18_per_ohm_m_s": {"a": {"300 K": [29, 29, 30, 39], "600 K": [31, 31, 31, 39], "900 K": [33, 33, 33, 40]}, "c": {"300 K": [98, 97, 91, 87], "600 K": [97, 96, 90, 87], "900 K": [97, 97, 93, 93]}}, "undoped_seebeck_coefficient_microvolt_per_K": {"300 K": -11, "600 K": -22, "900 K": -28}, "undoped_seebeck_coefficient_with_scattering_by_density_of_states_microvolt_per_K": {"300 K": 8, "600 K": 14, "900 K": 13}, "undoped_seebeck_coefficient_by_axis_microvolt_per_K": {"a": {"300 K": 4, "600 K": 0, "900 K": -12}, "c": {"300 K": -20, "600 K": -37, "900 K": -38}}, "undoped_conductivity_over_relaxation_time_1e18_per_ohm_m_s": {"300 K": 52, "600 K": 53, "900 K": 55}, "undoped_conductivity_over_relaxation_time_by_axis_1e18_per_ohm_m_s": {"a": {"300 K": 29, "600 K": 31, "900 K": 33}, "c": {"300 K": 98, "600 K": 97, "900 K": 97}}, "undoped_carriers_of_each_sign_per_cm3": {"300 K": 2.3e+20, "600 K": 2.6e+20, "900 K": 3.3e+20}, "fermi_level_below_the_valence_band_top_eV": {"300 K": [0.41, 0.42, 0.44, 0.71], "600 K": [0.42, 0.43, 0.45, 0.69], "900 K": [0.44, 0.44, 0.46, 0.67]}, "conductivity_mass_in_electron_masses": {"300 K": [0.32, 0.32, 0.34, 0.51], "600 K": [0.34, 0.34, 0.36, 0.53], "900 K": [0.38, 0.38, 0.4, 0.56]}, "seebeck_mass_in_electron_masses": {"300 K": [0.36, 0.37, 0.38, 0.75], "600 K": [0.39, 0.39, 0.41, 0.84], "900 K": [0.47, 0.47, 0.49, 0.88]}, "highest_power_factor_over_relaxation_time_1e10_W_per_m_K2_s": {"300 K": 2.6, "600 K": 8.5, "900 K": 11}, "doping_at_that_power_factor_per_cm3": {"300 K": 1e+21, "600 K": 1e+21, "900 K": 1e+21}, "seebeck_coefficient_at_that_power_factor_microvolt_per_K": {"300 K": 22, "600 K": 39, "900 K": 45}, "overlap_of_these_bands_eV": 0.6}, "structure": {"cell": {"a": 7.269, "c": 4.425}, "sites": [["Y", "3f", 0.426, 0, 0], ["Mg", "3g", 0.757, 0, 0.5], ["Ga", "1a", 0, 0, 0], ["Ga", "2d", "1/3", "2/3", 0.5]], "relaxed_in": "r²SCAN", "starting_structure": "a measured one from the Crystallography Open Database"}, "ground_state": {"method": "r²SCAN", "program": "dft", "energy_above_hull_meV_per_atom": 0, "magnetic_order": "none"}, "notes_on_the_results": {"notes": ["The bands are r²SCAN's, corrected by a fit to HSE06's own levels at 51 k-points. Near the edges the fit misses a point that is left out of it by about 8 meV, on average.", "The bands have an overlap of 0.60 eV, against an overlap of 0.52 eV in r²SCAN with spin–orbit coupling. A narrow gap or an overlap can change much with the method, and these results with it. HSE06 was made self-consistent on a thin k-mesh, which can widen a narrow gap by about 0.05 eV.", "Within 0.3 eV of their top, the valence bands have maxima at Γ (one valley) and at Γ (one valley, 0.05 eV lower).", "If the real crystal has a gap, even HSE06 may leave it too narrow or closed, since the structure was relaxed without one, which can move the bonds that set it.", "The undoped crystal's own electrons and holes change the coefficient by 10 μV/K or more up to 10²⁰ per cm³ at 300 K, up to 10²¹ at 600 K and up to 10²¹ at 900 K, and the second set's often at heavier doping and lower temperature too. Those values, of which some even have their sign reversed, hang on the overlap, and on giving electrons and holes the same relaxation time.", "The undoped values hang on the overlap, and the coefficient above all on the assumption that electrons and holes have the same relaxation time. At 300, 600 and 900 K the two sets disagree even in its sign, so the bands alone don't settle it.", "The highest power factor is sought among the dopings of 10¹⁷ to 10²¹ per cm³ that give the coefficient the carriers' own sign, and leave the Fermi level within 0.5 eV of the overlap. At 300, 600 and 900 K it is still rising at one of those limits. At 300, 600 and 900 K its coefficient is under 100 μV/K in size, so the carriers' own conduction of heat would leave a poor thermoelectric."]}, "run_times": {"this_property": ["r²SCAN+SOC single point with band energies, 10 runs (9 atoms, 360 k-points): from 17 s (bands at 9 k-points) to 62 s (bands at 127 k-points) on 16 vCPUs (AMD EPYC), summing to 6.2 min.", "Gaussian-process model of a hybrid's correction to the bands, 4 runs: 3 to 5 s each on 4 vCPUs (AMD EPYC), summing to 16 s.", "HSE06+SOC single point with band energies, 3 runs (9 atoms, 36 k-points, light settings): from 5.7 min (bands at 12 k-points) to 9.5 min (bands at 18 k-points) on 16 vCPUs (AMD EPYC), summing to 21 min.", "BoltzTraP2, band interpolation and Boltzmann transport (9 atoms, 24 bands, 629 irreducible k-points): 27 s on 4 vCPUs (AMD EPYC).", "BoltzTraP2, band interpolation and search for valleys (9 atoms, 24 bands, 629 irreducible k-points): 21 s on 4 vCPUs (AMD EPYC).", "Together these used 7.4 vCPU-hours."]}}